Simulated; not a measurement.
{"formula": "PbCd2UO6", "space_group": "R-3", "property": "relaxed structure and formation energy", "method": {"name": "r²SCAN", "program": "dft", "known_error": "On compounds of Pa to Cm in our tests, with or without rVV10, it missed over 50 measured formation enthalpies by 0.07 to 0.08 eV per atom and 147 volumes by 2.2% on average. Its competing phases and elements may have used any of our builds. Put on one zero, their energies agreed within 0.13 meV per atom in nine of ten, but about one magnetic run in fifty ended in another state."}, "notes": ["A learned potential took the relaxation's first steps, and DFT finished it. No distortion of lower symmetry was looked for, except any that an order of spins or orbitals brings, so the crystal may be unstable against one.", "The values with spin–orbit coupling rest on a further run, with no atom moved. All the others leave it out. With Pa to Cm we haven't tested the coupling's effect on the formation energy against measurement, and it can differ much between functionals and between programs.", "The hull is built from a list of measured and predicted phases of these elements, in the same method. Most of those were relaxed by a learned potential and then loosely by DFT, which in a few left the potential's cell as it was.", "In our tests the cohesive energies of Th to Cm missed by up to 1 eV per atom.", "Without spin–orbit coupling, which lowers free atoms of Tl, Pb, Bi and Po, the cohesive energy is too high.", "The formation energy is relative to fcc Pb, hcp Cd, α-U and O₂ molecules.", "Our list of phases has no other structure of this formula, so none was compared.", "Uranium has no stable isotope, so this crystal is radioactive.", "Where empty 5f levels set the gap, that in r²SCAN can be far narrower than a hybrid functional's, and we haven't tested it against measurement.", "With spin–orbit coupling a gap in r²SCAN is usually too narrow, so it needn't be nearer the real one than the gap without."], "structure": {"cell": {"a": 5.935, "c": 15.229}, "sites": [["Pb", "3a", 0, 0, 0], ["Cd", "6c", 0, 0, 0.2857], ["U", "3b", 0, 0, 0.5], ["O", "18f", 0.0061, 0.2826, 0.4161]], "relaxed_in": "r²SCAN", "before_relaxation": {"source": "a calculated one from the Alexandria database", "space_group": "R-3", "cell": {"a": 5.997, "c": 15.392}, "sites": [["Pb", "3a", 0, 0, 0], ["Cd", "6c", 0, 0, 0.2851], ["U", "3b", 0, 0, 0.5], ["O", "18f", 0.0043, 0.2815, 0.4169]]}}, "values": {"formation_energy_eV_per_atom": -2.052, "energy_above_hull_meV_per_atom": 53, "cohesive_energy_eV_per_atom": 4.8, "band_gap_eV": 1.69, "gap_is_direct": false, "least_direct_gap_eV": 1.73, "density_g_per_cm3": 8.21, "volume_Å3_per_atom": 15.49, "magnetic_order": "none", "formation_energy_with_spin_orbit_eV_per_atom": -2.044, "band_gap_with_spin_orbit_eV": 1.53, "least_direct_gap_with_spin_orbit_eV": 1.58, "dimensions_of_bonding": 3, "is_polar": false, "nearest_neighbours_Å": {"U–O": 2.09, "Cd–O": 2.2, "Pb–O": 2.52}, "neighbours": {"Pb": "6 O at 2.52 Å [PbO₆ octahedron, angles 83 to 97°]", "Cd": "6 O (3 at 2.20 and 3 at 2.59 Å) [CdO₆ octahedron, uneven bonds, angles 67 to 114°]", "U": "6 O at 2.09 Å [UO₆ octahedron, angles 87 to 93°]", "O": "1 U at 2.09 Å, 2 Cd at 2.20 and 2.59 Å and 1 Pb at 2.52 Å"}, "shortest_distances_of_other_pairs_Å": {"Cd–U": 3.26, "Pb–Cd": 3.5, "Cd–Cd": 3.72}, "lowest_mixture_of_other_formulas": [{"formula": "PbUO4", "space_group": "Pbcm", "share_of_atoms": 0.6, "formation_energy_eV_per_atom": -2.671, "structure_is_from": "the Materials Project"}, {"formula": "CdO", "space_group": "Fm-3m", "share_of_atoms": 0.4, "formation_energy_eV_per_atom": -1.257, "structure_is_from": "the Materials Project"}], "energy_above_that_mixture_meV_per_atom": 53}, "notes_on_the_results": {"notes": ["Through its 6 O, Pb shares edges with 6 Cd, and corners with 6 U. Through its 6 O, Cd shares a face with 1 U, edges with 3 Pb and 3 Cd, and corners with 3 U. Through its 6 O, U shares faces with 2 Cd, and corners with 6 Pb and 6 Cd.", "No moments survive from a start with parallel spins.", "The band gap is indirect, from the zone-boundary point k = (0, 0, 1.5) to the zone-boundary point k = (0.5, 0, 0.5). The least direct gap lies at the zone-boundary point k = (0, 0, 1.5). Here k is in the reciprocal axes of the conventional cell."]}, "run_times": {"relaxation_and_ground_state": ["The learned potential PET-OMat, first guess at the structure, which DFT may not use (10 atoms): 14 s on 4 vCPUs (AMD EPYC).", "r²SCAN single point, 3 runs (10 atoms): from 8 s (50 k-points) to 20 s (320 k-points) on 4 vCPUs (Intel Xeon), summing to 42 s.", "r²SCAN relaxation (10 atoms, 4×4×4 k-mesh, 6 steps): 34 s on 4 vCPUs (Intel Xeon).", "r²SCAN single point with band energies, 3 runs (10 atoms, 4×4×4 k-mesh): from 12 s (bands at 13 k-points) to 22 s (bands at 82 k-points) on 4 vCPUs (Intel Xeon), summing to 49 s.", "r²SCAN+SOC single point with band energies, 2 runs (10 atoms, 50 k-points): 11 s (bands at 10 k-points) and 14 s (with a search for the band edges over many further k-points) on 16 vCPUs (Intel Xeon).", "Together these used 16 vCPU-minutes."]}}